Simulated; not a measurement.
{"formula": "Tl2Cu2ZrSe4", "space_group": "C2/m", "property": "Bader charges", "method": {"name": "r²SCAN, with Bader's analysis of the density", "program": "our DFT code", "known_error": "In our tests on over 100 crystals, our DFT code's and VASP's mean charges of an element differed by 0.01 e in the median, and by about 0.3 e at most, in perchlorates, where our DFT code's match a calculation with all the electrons."}, "notes": ["Sites are numbered by element in the order of the structure's list, and are given only where an element's atoms differ by 0.05 e or more.", "A Bader charge is not an oxidation state: in a salt it's usually smaller, and in an alloy it also counts how the atoms share the space.", "Our own script averages the atoms' charges, and gives any maximum of the density on a bond between two like atoms of a non-metal or metalloid to those atoms.", "The values leave out spin–orbit coupling.", "The remaining notes are on the crystal's structure and ground state.", "r²SCAN puts Cu's and Ag's filled d levels too high, so such a compound's gap is typically 0.6 to 1.1 eV too narrow, and can close."], "structure": {"cell": {"a": 14.376, "b": 3.921, "c": 7.968, "beta": 108.67}, "sites": [["Tl", "4i", 0.1391, 0, 0.5739], ["Cu", "4i", 0.3173, 0, 0.0129], ["Zr", "2a", 0, 0, 0], ["Se", "4i", 0.1962, 0, 0.1816], ["Se", "4i", 0.4815, 0, 0.2248]], "relaxed_in": "r²SCAN", "starting_structure": "a calculated one from the Alexandria database"}, "values": {"mean_charges_e": {"Tl": 0.58, "Cu": 0.36, "Zr": 2.01, "Se": -0.98}, "charges_of_unlike_sites_e": {"Se1": -0.92, "Se2": -1.03}, "mean_basin_volumes_Å3": {"Tl": 29.6, "Cu": 13.3, "Zr": 13.7, "Se": 28.3}}, "ground_state": {"method": "r²SCAN", "program": "our DFT code", "energy_above_hull_meV_per_atom": 3, "magnetic_order": "none"}, "run_times": {"this_property": ["Our DFT code, r²SCAN single point with Bader charges (9 atoms, 200 k-points): 27 s on 4 vCPUs (Intel Xeon)."]}}